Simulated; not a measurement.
{"molecule": "AgI", "what": "The cross section and rate for the ionisation of silver monoiodide by electrons, with its polarisability, in the gas", "formula": "AgI", "about": "Each species is calculated as one molecule in vacuum, in its lowest form found. Molecules are chosen to fill series, and some have never been made.", "series": ["The ions of MI, in the gas", "The ions of AgX, in the gas"], "method": {"structure": "The lowest form found of the neutral, a singlet, from starts that the learned potential OrbMol-v2 proposed. It was relaxed in ωB97X-D3(BJ), in PySCF.", "cross_section": "The binary-encounter-Bethe (BEB) model of Kim and Rudd (Phys. Rev. A 50, 3954), a formula with no fitted constant, on the binding and kinetic energies of Hartree–Fock orbitals from PySCF 2.15.1. Those are in def2-TZVP. The level with the largest share (93%) of the orbital that ωB97X-D3(BJ)'s ion lacks is moved to ωB97M-V's vertical ionisation energy, as is any that lies above that, and the others keep Hartree–Fock's energies, which are often too deep. The rates depend strongly on those levels, so they're rougher than the peak. It's the total over all the ions that a collision gives, but leaves out excitation followed by autoionisation. Orbitals of like energies are listed together. Atoms beyond Ne have that basis uncontracted, and SBKJC core potentials, after Huo and Kim (Chem. Phys. Lett. 319, 576). Ionisation from those cores is left out.", "on_G₀W₀'s_levels": "The same sum, on ωB97X-D3(BJ)'s orbitals in that basis, with their binding energies from PySCF's G₀W₀ (density-fitted, by analytic continuation), and with no level moved. Each estimates a band of the photoelectron spectrum, without spin–orbit coupling, though beyond about 20 eV a real band often breaks up into satellites. Levels that DFT puts deeper than 40 eV only keep DFT's energies, and are marked so. A level's make-up is Löwdin's, in the free atoms' orbitals.", "dipole_and_polarisability": "ωB97M-V without its VV10 term, in PySCF, with all electrons in x2c-TZVPPall and diffuse functions. The polarisability is the electronic part alone, from the dipole in small static fields."}, "checks_against_measurements": ["On 1 measured peak cross section of a transition metal's compound, BEB on Hartree–Fock's levels is off by 0.30 Å² (2.0%), but that is too few to judge. BEB on G₀W₀'s levels is off by 9.7%.", "The rates, and the cross sections away from the peak, aren't checked.", "On 23 measured first photoelectron bands of transition metals' compounds (mostly closed shells), G₀W₀ is off by a mean of 0.25 eV (2.6%) and at most 0.7 eV, which passes the limit of 5% that was set beforehand. Their deeper levels aren't checked.", "On 16 measured polarisabilities (of hydrides, halides, three metallocenes and OsO4), ωB97M-V is off by a mean of 0.31 Å³ (3.6%), which passes the limit of 6% that was set beforehand, as do its trends. It had no case like this one, so this counts as unchecked."], "vertical_ionisation_energy_eV": {"ωB97M-V": 8.57, "PBE0-D3(BJ)": 8.68, "r²SCAN-D4": 8.72, "B2GP-PLYP-D3(BJ)": 8.63, "CCSD(T)": 8.66}, "Hartree–Fock_orbitals_[binding_eV,kinetic_eV,electrons]": [[8.9, 14.6, 4, "moved to the ionisation energy"], [9.6, 18.4, 2], [15.5, 91.0, 10], [22.7, 11.8, 2], [75.9, 75.6, 6], [117.5, 50.5, 2]], "BEB_cross_section_Å²": {"10 eV": 0.919, "12 eV": 2.44, "15 eV": 4.29, "20 eV": 6.8, "30 eV": 9.62, "50 eV": 11.2, "70 eV": 11.1, "100 eV": 10.4, "200 eV": 7.96, "500 eV": 4.65, "1000 eV": 2.82}, "its_peak": {"eV": 56, "Å²": 11.2}, "BEB_rate_coefficient_for_Maxwellian_electrons_m³_per_s": {"kT = 2 eV": {"value": 1.1e-15, "with_the_methods'_highest_and_lowest_ionisation_energies": [1e-15, 1.1e-15]}, "kT = 3 eV": {"value": 6.2e-15, "with_the_methods'_highest_and_lowest_ionisation_energies": [5.9e-15, 6.2e-15]}, "kT = 5 eV": {"value": 2.9e-14, "with_the_methods'_highest_and_lowest_ionisation_energies": [2.8e-14, 2.9e-14]}, "kT = 10 eV": {"value": 1.1e-13, "with_the_methods'_highest_and_lowest_ionisation_energies": [1.1e-13, 1.1e-13]}}, "on_G₀W₀'s_levels": {"G₀W₀_levels_[binding_eV,kinetic_eV,electrons,make-up]": [[8.8, 16.6, 4, "96% I 5p"], [9.7, 22.6, 2, "72% I 5p"], [13.4, 90.3, 8, "98% Ag 4d"], [13.6, 80.6, 2, "87% Ag 4d"], [19.8, 11.5, 2, "93% I 5s"], [66.2, 76.1, 6, "100% Ag 4p", "DFT's"], [103.9, 51.5, 2, "100% Ag 4s", "DFT's"]], "BEB_cross_section_Å²": {"10 eV": 0.676, "12 eV": 2.05, "15 eV": 4.02, "20 eV": 6.73, "30 eV": 9.87, "50 eV": 11.7, "70 eV": 11.7, "100 eV": 11.0, "200 eV": 8.56, "500 eV": 5.03, "1000 eV": 3.06}, "its_peak": {"eV": 59, "Å²": 11.8}, "BEB_rate_coefficient_for_Maxwellian_electrons_m³_per_s": {"kT = 2 eV": 9.2e-16, "kT = 3 eV": 5.6e-15, "kT = 5 eV": 2.7e-14, "kT = 10 eV": 1.1e-13}, "agreement": "Its first level, at 8.81 eV, is 1% below ωB97M-V's vertical ionisation energy without its spin–orbit shift. Its peak is 5% above that on Hartree–Fock's levels, and its rate at kT = 3 eV is 10% below theirs."}, "in_ωB97M-V": {"dipole_moment_D": 5.55, "mean_polarisability_Å³": 9.69}, "atoms_in_ωB97X-D3(BJ)_Å": "Ag 0.000 0.000 0.000; I 0.083 0.950 2.360", "notes_on_the_results": {"doubts": ["The spin–orbit shift, which is only rough for a transition metal's ions, is 0.31 eV for the vertical ionisation energy."]}, "run_times": ["ωB97X-D3(BJ) relaxations of a neutral species, with its vibrations, and its single points in four functionals and with spin–orbit coupling, and its ions at that structure, its Hartree–Fock orbitals and its dipole in small fields, in PySCF (2 atoms): 241 s on 4 vCPUs (AMD EPYC).", "ωB97X-D3(BJ) single points of a neutral and its cation, with the neutral's Hartree–Fock orbitals and G0W0 levels, in PySCF (2 atoms): 16 s on 4 vCPUs (AMD EPYC)."]}